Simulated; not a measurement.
{"material": "amorphous Ti₄₁W₂₄Nb₁₉Zn₁₆ oxide", "family": "optical oxide films and glasses", "design": {"base": "Ti", "second": "Zn", "second_percent": 16, "third": "Nb", "third_percent": 19, "fourth": "W", "fourth_percent": 24}, "nominal_atomic_percent": {"Nb": 5.98, "O": 68.5, "Ti": 12.91, "W": 7.56, "Zn": 5.04}, "method": "One cell of this glass, which learned potentials quenched from the melt and DFT then relaxed. One cell's values scatter about the glass's. Springs kept the hot anions from pairing. So fast a quench leaves more disorder than a real glass has, and the composition may really crystallise or unmix. VASP then calculated the cells in r²SCAN+rVV10 at one k-point, without spin. A cell counts as relaxed if no force is over 0.15 eV/Å. A learned potential proposes how the ions follow a strain or a field, and directions in which it slides are pinned. That can leave one cell's modulus a fifth too high. The moduli are Voigt's averages, an upper bound. Neighbours are counted within 1.32 times the cation's usual distance to its three nearest anions, and their means are over the cations. The mean bond length averages each kind of bond's median. The formation energy is from the elements' crystals and molecules, whose runs had their own cutoff and k-meshes, with no correction. The electrons' responses are plain r²SCAN's. The spectrum is of independent electrons on a finer mesh, with the empty bands raised by HSE06's shift. Tauc's line is fitted where α is 30,000 to 200,000 per cm, and no gap is given where it ends well below the cells' lowest transitions. The index is at 633 nm, from ε∞ in a finite field, with that spectrum's dispersion.", "check_against_measurements": {"summary": "Against measurements on dense films and bulk glasses of oxides and oxynitrides, this method's mean error, and its root-mean-square error in a change, were: density 1% low and 5% (45 cases); Young's modulus 18% low and 21% (29 cases); index 1% high and 3% (34 cases); dielectric constant κ 3% low and 37% (76 cases); Tauc gap 13% low and 23% (31 cases, and 1 with no value). Over amorphous materials of all sorts, they were 1% high and 2% for 50 bond lengths, and 1% high and 13% for 53 coordination numbers. No formation energy or thermal conductivity was compared.", "properties": {"density": {"bar": "met", "least_change_taken_as_resolved": "12%"}, "Young's modulus": {"bar": "missed, with an error in a change of 21% (23% among films), against a bar of 11% and 64% for predicting no change", "least_change_taken_as_resolved": "26%"}, "refractive index": {"bar": "missed, with an error in a change of 4.1% among films, against a bar of 3.5% and 19% for predicting no change", "least_change_taken_as_resolved": "7%"}, "dielectric constant κ": {"bar": "missed, with an error in a change of 37% (45% among films), against a bar of 15% and 90% for predicting no change", "least_change_taken_as_resolved": "57%"}, "Tauc gap": {"bar": "missed, with an error in a change of 23%, against a bar of 9% and 39% for predicting no change", "least_change_taken_as_resolved": "26%"}, "mean bond length": {"bar": "missed, with an error in a change of 2.7% among films, against a bar of 2% and 22% for predicting no change", "least_change_taken_as_resolved": "4%"}, "mean coordination number": {"bar": "missed, with an error in a change of 13% (15% among films), against a bar of 10% and 69% for predicting no change", "least_change_taken_as_resolved": "17%"}}}, "atoms_in_the_cell": {"Nb": 6, "O": 70, "Ti": 13, "W": 8, "Zn": 5}, "density_g_per_cm3": 5.022, "youngs_modulus_gpa": 74.59, "mean_coordination": 5.344, "mean_bond_length_angstrom": 1.926, "formation_energy_ev_per_atom": -2.721, "bulk_modulus_gpa": 64.804, "shear_modulus_gpa": 28.509, "failures": [], "structure_from_the_learned_potential": {"cubic_cell_side_angstrom": 11.21, "positions_angstrom": {"Nb": [[2.984, 0.354, 2.135], [4.692, 1.594, 9.97], [10.858, 5.286, 6.733], [7.905, 11.007, 10.631], [1.837, 10.127, 4.756], [3.364, 8.41, 7.043]], "O": [[3.306, 4.956, 4.811], [7.548, 4.841, 2.084], [5.033, 3.72, 3.124], [1.104, 10.98, 9.833], [3.256, 6.677, 7.601], [3.232, 10.488, 6.204], [6.763, 3.854, 4.764], [6.772, 5.434, 9.61], [2.376, 6.586, 10.434], [3.266, 2.098, 2.082], [0.306, 6.171, 5.306], [9.398, 4.332, 5.38], [2.258, 8.217, 5.493], [4.695, 10.932, 2.448], [2.166, 8.995, 0.229], [7.666, 0.013, 1.265], [9.356, 6.947, 9.768], [0.528, 3.566, 6.353], [8.873, 2.771, 3.009], [5.256, 4.491, 6.663], [9.341, 0.973, 10.526], [8.022, 10.817, 8.563], [8.833, 4.282, 10.688], [4.633, 9.022, 10.313], [2.828, 9.444, 3.172], [5.203, 8.537, 6.859], [3.807, 0.163, 8.81], [7.559, 4.052, 7.732], [6.694, 1.222, 3.501], [7.562, 9.091, 10.597], [7.72, 9.077, 6.308], [10.697, 1.545, 7.948], [3.444, 0.199, 0.042], [6.115, 9.782, 4.361], [9.879, 7.682, 1.573], [10.054, 5.44, 2.881], [0.878, 0.069, 1.337], [6.558, 2.742, 1.193], [4.847, 7.601, 4.3], [0.548, 11.062, 6.019], [1.435, 4.112, 9.597], [0.604, 3.605, 3.1], [8.599, 0.491, 5.957], [8.646, 10.374, 3.551], [2.216, 1.608, 7.125], [0.166, 2.138, 10.982], [10.666, 1.762, 4.874], [3.811, 2.821, 11.001], [6.866, 6.431, 5.944], [5.267, 4.978, 0.62], [6.413, 9.155, 2.024], [0.037, 4.969, 0.449], [6.172, 0.481, 10.347], [2.496, 9.113, 8.573], [7.892, 7.213, 3.667], [10.006, 9.881, 11.056], [7.699, 6.978, 0.722], [1.374, 6.828, 2.667], [9.129, 6.001, 7.218], [4.046, 4.793, 9.047], [4.209, 2.259, 5.48], [4.412, 7.733, 1.556], [10.236, 4.296, 8.673], [4.739, 2.333, 8.181], [0.128, 9.583, 4.023], [0.904, 6.038, 7.964], [5.819, 0.238, 6.77], [6.202, 3.052, 9.971], [2.12, 0.551, 3.885], [2.631, 4.888, 1.584]], "Ti": [[6.888, 4.276, 0.149], [3.947, 0.872, 7.063], [10.788, 3.777, 10.37], [4.661, 8.854, 2.955], [8.642, 5.317, 9.052], [10.208, 3.348, 3.998], [5.769, 4.173, 8.55], [7.011, 2.988, 2.928], [6.265, 8.021, 5.409], [4.06, 3.824, 1.399], [0.749, 5.059, 2.086], [7.726, 4.857, 6.108], [9.094, 8.119, 11.056]], "W": [[7.467, 10.746, 6.882], [2.382, 5.532, 9.05], [0.486, 1.693, 6.582], [7.017, 10.695, 2.977], [11.151, 0.274, 11.03], [3.085, 9.847, 10.213], [8.558, 6.368, 2.317], [4.714, 3.884, 5.03]], "Zn": [[10.065, 11.059, 4.673], [0.048, 8.226, 2.777], [5.982, 8.155, 0.355], [2.708, 7.046, 1.117], [2.086, 6.454, 4.58]]}}, "structure_relaxed_by_dft": {"cubic_cell_side_angstrom": 11.065, "positions_angstrom": {"Nb": [[2.944, 0.34, 2.149], [4.632, 1.545, 9.871], [10.691, 5.314, 6.578], [7.867, 10.873, 10.517], [1.701, 10.034, 4.786], [3.421, 8.229, 6.806]], "O": [[3.14, 4.841, 4.718], [7.453, 4.693, 2.044], [4.974, 3.793, 3.076], [1.143, 10.779, 9.661], [3.217, 6.479, 7.287], [3.257, 10.32, 6.123], [6.64, 3.719, 4.717], [6.693, 5.39, 9.452], [2.271, 6.511, 10.272], [3.327, 2.058, 2.058], [0.221, 6.17, 5.116], [9.279, 4.254, 5.272], [2.007, 8.171, 5.45], [4.661, 10.706, 2.464], [2.144, 8.869, 0.244], [7.511, 0.064, 1.287], [9.281, 6.883, 9.588], [0.583, 3.611, 6.27], [8.738, 2.632, 2.921], [5.104, 4.431, 6.568], [9.287, 1.045, 10.519], [8.135, 10.713, 8.479], [8.715, 4.187, 10.503], [4.631, 8.81, 10.286], [2.72, 9.321, 3.146], [5.285, 8.457, 7.076], [3.787, 0.106, 8.703], [7.451, 3.971, 7.588], [6.483, 1.189, 3.522], [7.466, 8.979, 10.516], [7.743, 8.992, 6.224], [10.546, 1.666, 7.936], [3.468, 0.181, 0.048], [5.972, 9.605, 4.389], [9.746, 7.558, 1.549], [9.955, 5.258, 2.799], [0.91, 0.069, 1.365], [6.225, 2.716, 1.176], [4.459, 7.689, 4.723], [0.508, 10.939, 6.048], [1.434, 4.029, 9.297], [0.629, 3.457, 2.938], [8.512, 0.619, 5.871], [8.477, 10.203, 3.551], [2.199, 1.594, 7.11], [0.356, 2.111, 10.782], [10.598, 1.786, 4.809], [3.712, 2.826, 10.801], [6.675, 6.321, 5.837], [5.224, 5.035, 0.545], [6.331, 8.945, 2.072], [0.048, 4.893, 0.324], [6.149, 0.443, 10.148], [2.629, 8.863, 8.418], [7.816, 7.016, 3.653], [9.895, 9.775, 10.904], [7.602, 6.797, 0.662], [1.33, 6.716, 2.584], [8.94, 5.996, 7.058], [4.035, 4.83, 8.964], [4.117, 2.154, 5.364], [4.344, 7.508, 1.79], [10.097, 4.294, 8.476], [4.653, 2.316, 8.078], [0.052, 9.559, 3.914], [0.84, 6.107, 7.82], [5.808, 0.257, 6.757], [6.15, 2.997, 9.834], [2.121, 0.587, 3.891], [2.63, 4.818, 1.5]], "Ti": [[6.81, 4.238, 0.106], [3.929, 0.835, 6.959], [10.646, 3.683, 10.133], [4.513, 8.741, 3.103], [8.516, 5.298, 8.875], [10.078, 3.309, 3.843], [5.657, 4.101, 8.404], [6.858, 2.895, 2.892], [6.175, 7.997, 5.547], [4.098, 3.788, 1.316], [0.793, 4.935, 1.962], [7.611, 4.777, 5.976], [9.003, 8.023, 10.893]], "W": [[7.473, 10.66, 6.829], [2.332, 5.506, 8.85], [0.488, 1.762, 6.555], [6.857, 10.528, 2.937], [0.025, 0.29, 10.882], [3.109, 9.666, 10.06], [8.469, 6.22, 2.269], [4.581, 3.811, 4.947]], "Zn": [[9.899, 11.03, 4.528], [0.063, 8.14, 2.738], [5.873, 7.871, 0.471], [2.672, 6.987, 1.078], [2.056, 6.428, 4.477]]}}, "run_times": ["melt and quench on the learned potential PET-MAD-S 1.6 (with VASP's single points, to correct its pressure), 6 runs (98 to 102 atoms): 6,781 to 11,551 s each on 4 vCPUs (AMD EPYC).", "r²SCAN+rVV10 relaxation in VASP, 6 runs (98 to 102 atoms): 754 to 3,618 s each on 16 vCPUs (AMD EPYC, Intel Xeon).", "r²SCAN response to a field in VASP, 4 runs (98 to 102 atoms): 2,570 to 4,045 s each on 16 vCPUs (AMD EPYC, Intel Xeon).", "r²SCAN+rVV10 force constants in VASP, 4 runs (98 to 102 atoms): 1,115 to 1,502 s each on 16 vCPUs (AMD EPYC, Intel Xeon).", "r²SCAN+rVV10 elastic constants in VASP, 6 runs (98 to 102 atoms): 1,902 to 3,545 s each on 16 vCPUs (AMD EPYC, Intel Xeon).", "HSE06 levels in VASP, 4 runs (98 to 102 atoms): 341 to 551 s each on 16 vCPUs (AMD EPYC, Intel Xeon).", "r²SCAN optical spectrum in VASP, 4 runs (98 to 102 atoms): 688 to 2,369 s each on 16 vCPUs (AMD EPYC, Intel Xeon).", "r²SCAN response to a field in VASP (again, by damped steps, as the Born charges had missed their sum rule) (98 atoms): 3,026 s on 16 vCPUs (Intel Xeon)."]}